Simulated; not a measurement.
{"formula": "Nb3PdCu", "space_group": "I4mm", "property": "electric field gradients and quadrupole couplings", "method": {"name": "r²SCAN", "program": "our DFT code", "known_error": "In our tests on 74 crystals, 83 quadrupole couplings of various elements lay typically 10% from the measured ones, and within 25% four times in five, though small ones can be far off."}, "notes": ["The gradients are for atoms at rest. Vzz is the tensor's principal value of largest size. A coupling is the size of eQVzz/h, for the isotope's tabulated quadrupole moment Q (Stone, IAEA, INDC(NDS)-0833, 2021). A site's number counts its element's sites in the structure's order.", "The gradient at Pd is what is left of large parts that cancel. In our repeats of gradients over 0.3 × 10²¹ V/m² that passed our other checks, our DFT code's and VASP's sizes differed by over a quarter at 3 of 36 sites of Pd and 12 of 55 of Pt."], "caution": "Some of these results are doubtful; see the notes after them.", "structure": {"cell": {"a": 3.297, "c": 14.901}, "sites": [["Nb", "2a", 0, 0, 0], ["Nb", "2a", 0, 0, 0.2129], ["Nb", "2a", 0, 0, 0.6044], ["Pd", "2a", 0, 0, 0.8144], ["Cu", "2a", 0, 0, 0.4047]], "relaxed_in": "r²SCAN", "starting_structure": "a guess, made by putting other elements into a known structure and scaling its cell"}, "values": {"sites": {"Nb1": {"Vzz_1e21_V_per_m2": 1.25, "asymmetry": 0.0, "isotope": "93Nb", "quadrupole_coupling_size_MHz": 9.7, "highest_NQR_line_MHz": 1.62}, "Nb2": {"Vzz_1e21_V_per_m2": 0.28, "asymmetry": 0.0, "isotope": "93Nb", "quadrupole_coupling_size_MHz": 2.18, "highest_NQR_line_MHz": 0.363}, "Nb3": {"Vzz_1e21_V_per_m2": 6.8, "asymmetry": 0.0, "isotope": "93Nb", "quadrupole_coupling_size_MHz": 52.6, "highest_NQR_line_MHz": 8.76}, "Pd": {"Vzz_1e21_V_per_m2": -1.74, "asymmetry": 0.0, "isotope": "105Pd", "quadrupole_coupling_size_MHz": 27.8, "highest_NQR_line_MHz": 8.34}, "Cu": {"Vzz_1e21_V_per_m2": -0.51, "asymmetry": 0.0, "Vzz_axis": "along c (towards a neighbouring Nb)", "isotope": "63Cu", "quadrupole_coupling_size_MHz": 2.72, "highest_NQR_line_MHz": 1.36}}}, "ground_state": {"method": "r²SCAN", "program": "our DFT code", "energy_above_hull_meV_per_atom": 17, "magnetic_order": "none"}, "notes_on_the_results": {"notes": ["By Löwdin's projections, Cu's d orbitals hold 9.67 electrons, and dxy + dx²−y² − (dxz + dyz)/2 − dz² is +0.03, with z along the axis of Vzz. These counts move charge from anions to cations, so they compare only between sites with like neighbours, and to about 0.03 electron. A positive imbalance makes Vzz more positive, but uneven p orbitals, which aren't counted, often outweigh it.", "At Nb1, Nb2, Nb3 and Pd, a coarser mesh of k-points may change the gradient by up to a quarter, or by 0.04 × 10²¹ V/m² where it is small."]}, "run_times": {"this_property": ["Our DFT code, r²SCAN single point with electric field gradients, 2 runs (5 atoms): 36 s (2,352 k-points) and 51 s (5,400 k-points) on 4 vCPUs (AMD EPYC).", "Our DFT code, r²SCAN single point (5 atoms, 1,125 k-points): 26 s on 4 vCPUs (AMD EPYC).", "Together these used 7.5 vCPU-minutes."]}}